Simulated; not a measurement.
{"material": "amorphous SiO₂/largely crystalline HfO₂ with an oxide layer of Ra, at 3.6×10¹⁴ cations/cm²", "family": "thinner and thicker dipole layers between amorphous silica and largely crystalline hafnia", "design": {"dopant": "Ra", "codopant": null, "share": 50, "cations": 4}, "added_cations_1e14_per_cm2": {"Ra": 3.63}, "method": "Learned potentials made this structure. NEP89 quenched the two films, and PET-MAD relaxed them, and then, with every mass set to 25 u, melted the middle of the stack at 5000 K, held it at 3200 K for 4.5 ps, cooled it to 1400 K in 9 ps and then to 100 K, and relaxed it. r²SCAN at 500 eV (PAW, Γ point, dipole correction) then relaxed it for up to 12 steps, towards 0.12 eV/Å. Atoms tagged 0 stayed where the potentials put them, and those tagged 2 moved as one body. The undoped stacks' and crystalline oxides' values were calculated beforehand in the DFT code, with the same PAW files. A threshold shift is the vacuum step of a blank, which is the same stack with a layer of HfO₂, less this stack's. The blank's layer has as many cations as this one. What HSE06 adds to the blank is taken from a blank with eight. No cell was tested for whether bonds still join the silica to the hafnia.", "check_against_measurements": "At this dose the method failed its check. With La, Al and Y, mean shifts from the blank were 0.165 V off, where predicting no shift gives 0.166, though the three came out in the measured order. From the stack with no layer, which wasn't the check's zero, they were 0.05 V off. The measured values were interpolated or scaled from other doses, and the other elements and quantities are unchecked at this one. No measured shift was compared for Ra.", "limits": "There is no silicon channel, gate metal or fixed charge, and the layer was put at the interface by hand. The potentials have no explicit long-range electrostatics. PET-MAD's energies favour large dipoles more than r²SCAN's do, so it probably exaggerates differences between layers. The slab's free faces can set its gap. The melt's height is fixed by an assumed volume for each oxide, which the added thickness mostly repeats.", "note": "This is one small glass. Its step scatters from glass to glass by 0.6 to 1.2 V, depending on the layer, so only the mean of many is a prediction. A state's shares are as the DFT code divides it among the atoms, and another division would give other shares.", "zero_of_the_shifts": "The blank only adds HfO₂ to HfO₂, which should shift nothing, yet its vacuum step lies 0.21 ± 0.05 V from that of the stack with no layer, for an unknown cause. So the zero of these shifts is unsure by about that much, and those from the blank were mostly more negative than the measured ones.", "threshold_shift_of_all_cells_V": {"mean": -0.875, "standard_error": 0.082, "cells": 128, "mean_from_the_stack_with_no_layer": -0.662}, "r2SCAN": {"vacuum_step_hafnia_less_silica_eV": -1.103, "slab_gap_eV": 3.706, "highest_filled_state_shares": {"Si": 0.07, "O": 0.93, "Hf": 0.0, "Ra": 0.0}, "lowest_empty_state_shares": {"Si": 0.0, "O": 0.47, "Hf": 0.52, "Ra": 0.01}, "threshold_shift_V": -0.76, "largest_force_left_eV_per_angstrom": 0.083, "dopants": {"Ra": {"effective_coordination_number": 5.23, "oxygen_bond_angstrom": 2.783, "share_of_its_oxygens_on_Si": 0.2, "share_of_its_oxygens_on_Hf": 0.9}}, "Si_O_Si_bridges": 43, "oxygens_on_one_Si": 9, "O_O_bonds": 0}, "structure_from_the_learned_potentials": {"cell_angstrom": [10.5, 10.5, 28.0], "elements": "Si O Si O O O O O O Si O O O O Si Si O Si O Si O O O O Si O Si Si O O Si O O Si Si Si O O O Si O Si O O O Si Si Si Si O O O O O O O O O O O Si Si O O Si O O Si O O O O Hf O O O O O O O O O O O Hf Hf Hf O Hf O O O O O Hf Hf O O Hf O Hf O O O Hf O O O O Hf Hf O O Hf O O O O Hf Hf O O Hf Hf O O Hf O O Hf O O O Hf Hf O O O Hf O Hf O Hf O Ra O O Ra Ra Ra O O", "tags": "11101010110010101110000110000110000010011010110111100110111000100001110011112122211211121222111221212222121122212221211121121112211112211221222211111111", "positions_angstrom": [[6.428, 7.262, 10.345], [9.365, 9.555, 11.795], [2.887, 0.934, 12.432], [9.895, 1.526, 6.046], [4.547, 2.917, 10.107], [2.95, 8.216, 5.323], [3.406, 10.16, 13.253], [3.954, 6.67, 8.748], [3.885, 2.208, 12.672], [7.787, 9.632, 11.378], [7.539, 0.433, 5.277], [5.524, 9.154, 5.248], [0.745, 5.49, 12.123], [8.316, 4.594, 7.689], [2.169, 0.033, 9.649], [4.426, 3.384, 8.571], [1.422, 1.347, 12.95], [7.132, 4.92, 8.734], [0.991, 3.395, 10.597], [0.412, 2.685, 6.588], [1.203, 8.597, 7.235], [1.874, 0.763, 8.213], [1.94, 2.366, 6.172], [6.95, 6.528, 8.983], [0.096, 9.12, 10.864], [10.326, 4.081, 6.024], [7.068, 9.426, 5.719], [8.041, 10.284, 8.318], [0.317, 2.795, 8.217], [5.312, 8.38, 10.0], [0.615, 2.029, 14.19], [9.375, 7.399, 7.269], [2.1, 6.208, 6.818], [9.219, 7.242, 5.651], [4.06, 9.236, 5.978], [2.875, 1.327, 7.023], [9.568, 2.247, 13.702], [3.12, 4.274, 8.243], [8.546, 5.795, 5.326], [6.837, 4.766, 11.621], [5.937, 6.099, 11.371], [1.636, 7.568, 6.045], [7.534, 8.01, 11.23], [5.764, 4.244, 8.218], [7.45, 4.308, 10.198], [4.264, 3.385, 11.622], [8.265, 1.59, 6.154], [4.09, 8.27, 8.966], [1.641, 4.848, 10.938], [5.725, 3.753, 12.258], [7.607, 10.177, 9.85], [0.289, 7.352, 5.118], [3.415, 0.221, 5.979], [1.178, 8.452, 11.826], [2.806, 9.05, 9.552], [9.588, 9.929, 7.982], [8.02, 4.876, 12.675], [3.144, 4.554, 11.525], [0.669, 10.486, 10.221], [7.849, 1.303, 7.733], [10.303, 8.498, 8.032], [2.657, 5.803, 8.292], [9.125, 2.062, 10.391], [7.112, 9.356, 7.351], [8.732, 4.411, 6.145], [4.313, 8.902, 7.529], [8.168, 8.371, 5.117], [10.362, 2.639, 9.739], [2.985, 0.796, 10.81], [10.337, 8.107, 9.608], [4.19, 2.051, 7.669], [7.878, 3.098, 5.652], [4.863, 9.885, 17.253], [10.093, 6.298, 14.333], [9.271, 10.059, 16.264], [1.14, 8.701, 14.841], [0.836, 4.368, 22.882], [6.094, 0.949, 16.887], [4.337, 4.369, 22.882], [0.837, 9.618, 22.882], [9.589, 1.959, 20.873], [4.457, 1.017, 18.926], [5.162, 9.142, 15.316], [7.837, 9.617, 22.882], [0.827, 9.871, 16.449], [6.925, 8.353, 19.229], [1.071, 7.197, 13.283], [4.338, 9.617, 22.882], [2.83, 7.537, 18.768], [6.088, 9.934, 21.062], [6.086, 1.961, 20.873], [9.588, 9.934, 21.062], [8.803, 8.866, 18.664], [6.539, 5.732, 16.351], [9.622, 4.385, 13.744], [2.587, 8.467, 22.453], [4.334, 7.177, 22.82], [0.99, 8.243, 17.859], [9.588, 3.218, 22.455], [3.568, 4.123, 16.801], [4.338, 5.802, 21.352], [7.84, 4.368, 22.883], [7.84, 7.176, 22.823], [4.339, 1.927, 22.829], [9.853, 7.122, 18.735], [2.587, 4.686, 21.064], [0.406, 0.512, 18.319], [2.94, 9.931, 16.493], [9.588, 4.682, 21.06], [6.088, 3.217, 22.456], [9.588, 8.466, 22.454], [7.427, 0.343, 19.274], [0.838, 7.176, 22.826], [4.339, 0.555, 21.357], [2.582, 7.213, 20.869], [4.166, 5.961, 19.229], [0.838, 1.927, 22.828], [9.461, 5.823, 17.295], [7.938, 4.522, 17.159], [3.332, 8.844, 14.693], [2.589, 1.965, 20.874], [6.125, 3.922, 18.191], [8.981, 0.501, 17.963], [2.588, 3.219, 22.457], [8.29, 2.45, 17.799], [1.022, 6.05, 19.235], [4.83, 5.424, 17.393], [6.089, 4.685, 21.064], [6.088, 7.21, 20.871], [6.231, 1.97, 18.626], [6.972, 10.27, 12.564], [0.987, 3.623, 14.398], [8.531, 4.066, 15.357], [7.839, 0.552, 21.355], [0.837, 5.804, 21.353], [0.939, 1.224, 15.56], [3.503, 6.989, 16.935], [7.838, 1.926, 22.825], [0.839, 0.554, 21.356], [7.806, 6.472, 19.21], [7.84, 5.801, 21.353], [9.591, 7.21, 20.871], [6.088, 8.467, 22.452], [2.589, 9.938, 21.065], [2.267, 2.46, 18.285], [6.375, 8.498, 17.433], [2.897, 7.02, 13.939], [7.613, 7.917, 14.992], [6.938, 1.692, 14.138], [1.444, 5.481, 16.19], [1.643, 5.79, 9.592], [4.307, 8.837, 18.958]]}, "structure_after_r2SCAN": {"cell_angstrom": [10.5, 10.5, 28.0], "elements": "Si O Si O O O O O O Si O O O O Si Si O Si O Si O O O O Si O Si Si O O Si O O Si Si Si O O O Si O Si O O O Si Si Si Si O O O O O O O O O O O Si Si O O Si O O Si O O O O Hf O O O O O O O O O O O Hf Hf Hf O Hf O O O O O Hf Hf O O Hf O Hf O O O Hf O O O O Hf Hf O O Hf O O O O Hf Hf O O Hf Hf O O Hf O O Hf O O O Hf Hf O O O Hf O Hf O Hf O Ra O O Ra Ra Ra O O", "tags": "11101010110010101110000110000110000010011010110111100110111000100001110011112122211211121222111221212222121122212221211121121112211112211221222211111111", "positions_angstrom": [[6.443, 7.272, 10.315], [9.416, 9.505, 11.792], [2.966, 0.913, 12.403], [9.895, 1.526, 6.046], [4.556, 2.937, 10.107], [2.95, 8.216, 5.323], [3.473, 10.13, 13.218], [3.954, 6.67, 8.748], [3.972, 2.181, 12.65], [7.836, 9.602, 11.387], [7.539, 0.433, 5.277], [5.524, 9.154, 5.248], [0.776, 5.576, 12.104], [8.316, 4.594, 7.689], [2.186, 0.027, 9.644], [4.426, 3.384, 8.571], [1.502, 1.385, 12.864], [7.131, 4.92, 8.735], [0.93, 3.444, 10.606], [0.412, 2.685, 6.588], [1.203, 8.597, 7.235], [1.874, 0.763, 8.213], [1.94, 2.366, 6.172], [6.951, 6.532, 8.95], [0.146, 9.101, 10.858], [10.326, 4.081, 6.024], [7.068, 9.426, 5.719], [8.041, 10.284, 8.318], [0.317, 2.795, 8.217], [5.328, 8.394, 9.98], [0.732, 2.164, 14.08], [9.375, 7.399, 7.269], [2.1, 6.208, 6.818], [9.219, 7.242, 5.651], [4.06, 9.236, 5.978], [2.875, 1.327, 7.023], [9.685, 2.387, 13.604], [3.12, 4.274, 8.243], [8.546, 5.795, 5.326], [6.862, 4.808, 11.619], [5.923, 6.106, 11.319], [1.636, 7.568, 6.045], [7.567, 7.989, 11.193], [5.764, 4.244, 8.218], [7.463, 4.318, 10.196], [4.296, 3.395, 11.63], [8.265, 1.59, 6.154], [4.094, 8.267, 8.966], [1.642, 4.869, 10.941], [5.751, 3.799, 12.262], [7.638, 10.159, 9.857], [0.289, 7.352, 5.118], [3.415, 0.221, 5.979], [1.266, 8.46, 11.79], [2.8, 9.035, 9.529], [9.588, 9.929, 7.982], [8.067, 4.943, 12.643], [3.136, 4.531, 11.53], [0.69, 10.478, 10.215], [7.849, 1.303, 7.733], [10.303, 8.498, 8.032], [2.657, 5.803, 8.292], [9.095, 2.033, 10.322], [7.112, 9.356, 7.351], [8.732, 4.411, 6.145], [4.313, 8.902, 7.529], [8.168, 8.371, 5.117], [10.338, 2.659, 9.731], [3.046, 0.772, 10.776], [10.358, 8.097, 9.599], [4.19, 2.051, 7.669], [7.878, 3.098, 5.652], [5.078, 10.092, 17.202], [10.22, 6.415, 14.333], [9.482, 10.224, 16.206], [1.348, 8.797, 14.793], [1.181, 4.728, 22.9], [6.162, 1.268, 16.859], [4.682, 4.729, 22.9], [1.182, 9.978, 22.9], [9.934, 2.319, 20.891], [4.831, 1.228, 19.1], [5.355, 9.294, 15.312], [8.182, 9.977, 22.9], [1.048, 10.035, 16.346], [7.298, 8.716, 19.256], [1.218, 7.271, 13.302], [4.683, 9.977, 22.9], [3.062, 7.726, 18.717], [6.433, 10.294, 21.08], [6.43, 2.321, 20.891], [9.933, 10.294, 21.08], [9.163, 9.137, 18.649], [6.833, 5.991, 16.387], [9.738, 4.526, 13.674], [2.931, 8.827, 22.471], [4.679, 7.537, 22.838], [1.219, 8.404, 17.741], [9.933, 3.578, 22.473], [3.912, 4.303, 16.838], [4.683, 6.162, 21.37], [8.184, 4.728, 22.901], [8.185, 7.536, 22.841], [4.684, 2.287, 22.847], [10.15, 7.339, 18.72], [2.932, 5.046, 21.082], [0.691, 0.697, 18.2], [3.142, 10.146, 16.42], [9.933, 5.042, 21.078], [6.433, 3.577, 22.474], [9.933, 8.826, 22.471], [7.766, 0.606, 19.279], [1.182, 7.536, 22.844], [4.684, 0.915, 21.375], [2.926, 7.573, 20.886], [4.495, 6.268, 19.235], [1.183, 2.287, 22.846], [9.767, 5.894, 17.389], [8.201, 4.696, 17.103], [3.533, 8.865, 14.721], [2.934, 2.325, 20.892], [6.438, 4.165, 18.227], [9.281, 0.694, 17.898], [2.932, 3.579, 22.475], [8.532, 2.628, 17.738], [1.343, 6.37, 19.278], [5.126, 5.645, 17.42], [6.434, 5.045, 21.082], [6.433, 7.57, 20.888], [6.541, 2.204, 18.625], [7.066, 10.228, 12.606], [1.126, 3.752, 14.258], [8.671, 4.189, 15.302], [8.184, 0.912, 21.373], [1.182, 6.164, 21.37], [1.09, 1.383, 15.453], [3.766, 7.182, 16.876], [8.182, 2.286, 22.842], [1.184, 0.914, 21.374], [8.132, 6.828, 19.256], [8.185, 6.161, 21.371], [9.936, 7.57, 20.888], [6.432, 8.827, 22.47], [2.934, 10.298, 21.083], [2.706, 2.451, 18.178], [6.674, 8.854, 17.487], [3.056, 7.059, 13.926], [7.802, 8.148, 14.955], [7.026, 1.822, 14.088], [1.702, 5.543, 16.171], [1.647, 5.796, 9.583], [4.401, 9.136, 18.868]]}, "run_times": ["melt and quench of 2 cells with the learned potential PET-MAD, 64 runs (152 atoms): 1,861 to 4,522 s each on 4 vCPUs (AMD EPYC, Intel Xeon).", "r²SCAN relaxation, 128 runs (152 atoms): 225 to 1,373 s each on 16 vCPUs (AMD EPYC, Intel Xeon).", "HSE06 single point, 4 runs (152 atoms): 377 to 443 s each on 16 vCPUs (AMD EPYC)."]}